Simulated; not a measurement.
{"material": "amorphous SiO₂/largely crystalline HfO₂ with an oxide layer of 75% P and 25% Al", "family": "dipole layers between amorphous silica and largely crystalline hafnia", "design": {"dopant": "P", "codopant": "Al", "share": 25}, "added_cations_1e14_per_cm2": {"Al": 1.81, "P": 5.44}, "method": "Learned potentials made this structure. NEP89 quenched the two films, and PET-MAD relaxed them, and then, with every mass set to 25 u, melted the middle of the stack at 5000 K, held it at 3200 K for 4.5 ps, cooled it to 1400 K in 9 ps and then to 100 K, and relaxed it. r²SCAN at 500 eV (PAW, Γ point, dipole correction) then relaxed it for up to 12 steps, towards 0.12 eV/Å. Atoms tagged 0 stayed where the potentials put them, and those tagged 2 moved as one body. The undoped stacks' and crystalline oxides' values were calculated beforehand in the DFT code, with the same PAW files. A threshold shift is the vacuum step of a blank, which is the same stack with a layer of HfO₂, less this stack's. In trials with P alone, no chain of bonds joined the silica to the hafnia in 3 of 16 cells. The shift of such a cell is that of two separate faces with the oxide between them, and not of a bonded gate stack.", "check_against_measurements": "This method missed its check: for six elements, differences between mean shifts were 0.32 V off, where 0.25 was allowed and predicting no change gives 0.44. That supports a large change's direction, and not its size. The other quantities are unchecked. Measured with Al alone, in other stacks: +40 mV for each 10¹⁴/cm² (Suarez-Segovia et al., IEEE Electron Device Letters), and +0.12 V for 0.56 nm of its oxide (Zheng et al., IEEE Transactions on Electron Devices, 2022). No measured shift was compared for P.", "limits": "There is no silicon channel, gate metal or fixed charge, and the layer was put at the interface by hand. The potentials have no explicit long-range electrostatics. PET-MAD's energies favour large dipoles more than r²SCAN's do, so it probably exaggerates differences between layers. The slab's free faces can set its gap. The melt's height is fixed by an assumed volume for each oxide, which the added thickness mostly repeats.", "note": "This is one small glass. Its step scatters from glass to glass by 0.6 to 1.2 V, depending on the layer, so only the mean of many is a prediction. A state's shares are as the DFT code divides it among the atoms, and another division would give other shares.", "zero_of_the_shifts": "The blank only adds HfO₂ to HfO₂, which should shift nothing, yet its vacuum step lies 0.26 ± 0.05 V from that of the stack with no layer, for an unknown cause. So the zero of these shifts is unsure by about that much, and those from the blank were mostly more negative than the measured ones.", "threshold_shift_of_all_cells_V": {"mean": -0.291, "standard_error": 0.093, "cells": 126, "mean_from_the_stack_with_no_layer": -0.027}, "r2SCAN": {"vacuum_step_hafnia_less_silica_eV": -0.593, "slab_gap_eV": 3.999, "highest_filled_state_shares": {"O": 0.94, "Si": 0.0, "Hf": 0.05, "P": 0.0, "Al": 0.01}, "lowest_empty_state_shares": {"O": 0.42, "Si": 0.03, "Hf": 0.55, "P": 0.0, "Al": 0.0}, "threshold_shift_V": -1.015, "largest_force_left_eV_per_angstrom": 0.078, "dopants": {"Al": {"effective_coordination_number": 3.88, "oxygen_bond_angstrom": 1.768, "share_of_its_oxygens_on_Si": 0.29, "share_of_its_oxygens_on_Hf": 0.14}, "P": {"effective_coordination_number": 3.89, "oxygen_bond_angstrom": 1.538, "share_of_its_oxygens_on_Si": 0.32, "share_of_its_oxygens_on_Hf": 0.45}}, "Si_O_Si_bridges": 43, "oxygens_on_one_Si": 10, "O_O_bonds": 0}, "structure_from_the_learned_potentials": {"cell_angstrom": [10.5, 10.5, 30.0], "elements": "O O O Si O Si O Si O O O Si Si O Si O Si O O Si O O O Si Si O O O Si Si O Si O Si O Si O Si O Si O O Si O Si O O O O Si O O O O O O O O O O Si O Si O Si O O O O O Si O Hf Hf O Hf O O O O O O Hf O Hf Hf O Hf O Hf O O O O O Hf Hf Hf O O Hf O Hf O O O O Hf Hf O O O Hf O O O Hf O O Hf O O O Hf O O O O O O Hf O Hf O O O Hf O O Hf O O Hf O O P O O O O O O Al O Al O P P O O O O O P O O P P O O", "tags": "11101001101000111110100100000011100101010110010010110101001111001000111022211212212212111122111211121212112121212212112221222121211121221212122111111111111111111111111111", "positions_angstrom": [[2.872, 5.552, 10.079], [3.343, 5.018, 12.485], [4.234, 0.564, 9.92], [3.048, 6.274, 8.654], [6.058, 6.318, 10.301], [3.704, 4.766, 6.188], [3.866, 1.414, 7.699], [4.454, 1.611, 11.185], [2.782, 9.85, 13.294], [5.513, 8.206, 5.574], [5.335, 9.26, 15.029], [8.765, 9.824, 6.506], [5.03, 0.634, 8.516], [2.208, 0.648, 5.75], [1.905, 9.105, 12.173], [3.417, 1.619, 12.367], [5.697, 7.533, 9.202], [5.919, 0.907, 11.565], [8.346, 1.649, 10.028], [8.962, 6.721, 6.698], [2.274, 7.497, 12.164], [8.94, 5.704, 7.977], [10.147, 10.12, 5.662], [2.923, 6.42, 13.169], [7.987, 1.631, 8.493], [7.657, 6.452, 5.727], [0.04, 3.918, 9.135], [5.44, 9.821, 7.624], [5.764, 9.775, 6.017], [8.961, 4.293, 8.774], [5.815, 8.945, 12.471], [6.506, 9.889, 11.346], [1.25, 1.464, 9.263], [3.611, 1.467, 6.098], [2.461, 5.691, 5.586], [5.416, 8.191, 13.815], [8.666, 0.412, 7.696], [9.235, 0.602, 10.87], [1.766, 6.825, 7.832], [1.041, 10.328, 9.35], [6.324, 6.992, 7.771], [8.098, 4.58, 10.11], [3.133, 4.268, 11.042], [6.371, 1.542, 8.566], [6.106, 6.777, 6.166], [0.354, 9.1, 12.742], [8.414, 3.063, 7.844], [5.112, 5.533, 5.762], [1.905, 9.621, 10.589], [1.471, 6.856, 6.223], [6.237, 8.926, 9.977], [10.031, 10.072, 9.914], [4.819, 0.511, 5.422], [6.691, 4.342, 12.211], [8.879, 8.308, 7.103], [4.358, 3.217, 10.68], [3.632, 4.993, 7.809], [3.628, 3.132, 5.776], [1.848, 6.051, 14.394], [10.308, 1.784, 11.355], [10.018, 8.993, 14.098], [6.717, 7.186, 14.092], [1.202, 9.896, 6.168], [1.726, 8.403, 5.689], [7.156, 5.427, 11.069], [1.096, 9.805, 7.773], [4.09, 7.516, 8.852], [7.354, 10.024, 5.69], [8.014, 6.539, 12.0], [1.74, 3.456, 11.05], [0.645, 2.679, 10.184], [10.402, 6.494, 5.956], [4.24, 9.331, 24.144], [9.496, 9.326, 24.156], [5.386, 0.578, 24.578], [3.203, 9.418, 20.497], [1.878, 3.788, 20.46], [0.46, 2.326, 22.76], [4.149, 1.862, 15.02], [5.712, 5.83, 22.759], [5.382, 4.081, 24.573], [4.411, 2.084, 18.853], [4.236, 5.828, 24.144], [8.242, 2.326, 22.573], [5.755, 0.537, 19.246], [1.577, 0.578, 23.042], [9.968, 5.583, 19.244], [0.55, 7.347, 19.206], [4.45, 9.396, 18.917], [8.303, 5.911, 20.399], [0.463, 9.328, 22.761], [8.237, 5.83, 22.572], [9.513, 0.437, 20.257], [9.864, 3.033, 19.358], [4.494, 3.999, 20.603], [1.572, 7.577, 23.038], [5.831, 4.034, 18.906], [3.309, 2.198, 20.493], [7.005, 7.506, 20.918], [2.946, 0.583, 24.517], [8.379, 0.673, 15.796], [0.139, 7.572, 24.571], [3.409, 5.733, 20.388], [5.382, 7.578, 24.575], [7.048, 2.211, 18.972], [4.502, 0.522, 20.883], [8.2, 0.578, 24.535], [5.733, 7.596, 19.167], [4.237, 2.328, 24.146], [1.975, 0.585, 20.819], [2.985, 5.825, 22.555], [1.234, 8.988, 17.923], [1.573, 4.076, 23.039], [2.991, 9.339, 22.556], [6.333, 0.22, 16.854], [5.717, 9.331, 22.764], [8.466, 2.162, 20.395], [7.422, 4.084, 20.872], [2.942, 4.079, 24.512], [9.494, 2.324, 24.156], [0.457, 5.825, 22.756], [9.535, 7.723, 20.478], [8.197, 7.579, 24.529], [6.828, 4.079, 23.055], [0.139, 4.075, 24.574], [7.045, 9.33, 19.064], [2.99, 2.326, 22.555], [7.038, 0.564, 20.971], [2.943, 7.58, 24.507], [7.064, 5.845, 18.89], [8.389, 9.402, 20.508], [9.185, 10.357, 14.219], [9.491, 5.824, 24.155], [9.727, 10.362, 17.046], [8.196, 4.077, 24.529], [8.246, 9.336, 22.574], [0.798, 4.137, 18.696], [0.143, 0.575, 24.576], [4.309, 7.561, 20.68], [6.832, 0.579, 23.059], [7.593, 2.659, 14.013], [5.716, 2.328, 22.765], [6.827, 7.579, 23.056], [4.639, 5.838, 18.82], [4.211, 7.157, 13.813], [1.83, 4.954, 15.523], [1.028, 5.363, 16.722], [1.955, 5.908, 19.039], [0.341, 8.737, 15.508], [5.838, 8.069, 17.106], [9.758, 2.181, 15.758], [9.194, 7.503, 13.955], [4.651, 3.381, 15.641], [1.733, 7.869, 20.802], [3.058, 1.02, 13.974], [5.596, 3.703, 17.047], [8.023, 6.635, 13.549], [0.779, 2.383, 15.734], [3.251, 4.522, 15.769], [5.685, 4.293, 14.435], [8.106, 5.173, 14.093], [1.275, 2.686, 17.147], [8.116, 10.129, 11.592], [6.964, 3.966, 13.729], [1.035, 3.727, 14.858], [1.48, 1.293, 14.936], [10.475, 9.005, 17.033], [6.296, 9.252, 16.306], [9.65, 7.874, 17.622], [7.72, 9.147, 15.762]]}, "structure_after_r2SCAN": {"cell_angstrom": [10.5, 10.5, 30.0], "elements": "O O O Si O Si O Si O O O Si Si O Si O Si O O Si O O O Si Si O O O Si Si O Si O Si O Si O Si O Si O O Si O Si O O O O Si O O O O O O O O O O Si O Si O Si O O O O O Si O Hf Hf O Hf O O O O O O Hf O Hf Hf O Hf O Hf O O O O O Hf Hf Hf O O Hf O Hf O O O O Hf Hf O O O Hf O O O Hf O O Hf O O O Hf O O O O O O Hf O Hf O O O Hf O O Hf O O Hf O O P O O O O O O Al O Al O P P O O O O O P O O P P O O", "tags": "11101001101000111110100100000011100101010110010010110101001111001000111022211212212212111122111211121212112121212212112221222121211121221212122111111111111111111111111111", "positions_angstrom": [[2.851, 5.521, 10.048], [3.448, 5.004, 12.397], [4.25, 0.527, 9.912], [3.048, 6.274, 8.654], [6.028, 6.27, 10.284], [3.704, 4.766, 6.188], [3.866, 1.414, 7.699], [4.502, 1.602, 11.144], [2.84, 9.824, 13.182], [5.513, 8.206, 5.574], [5.24, 9.356, 14.873], [8.765, 9.824, 6.506], [5.03, 0.634, 8.516], [2.208, 0.648, 5.75], [1.97, 9.083, 12.058], [3.467, 1.624, 12.318], [5.696, 7.509, 9.2], [5.969, 0.898, 11.515], [8.354, 1.642, 10.024], [8.962, 6.721, 6.698], [2.386, 7.492, 11.986], [8.94, 5.704, 7.977], [10.147, 10.12, 5.662], [2.987, 6.42, 13.021], [7.987, 1.631, 8.493], [7.657, 6.452, 5.727], [0.04, 3.918, 9.135], [5.44, 9.821, 7.624], [5.764, 9.775, 6.017], [8.961, 4.293, 8.774], [5.808, 8.912, 12.364], [6.534, 9.868, 11.285], [1.25, 1.479, 9.228], [3.611, 1.467, 6.098], [2.461, 5.691, 5.586], [5.396, 8.214, 13.73], [8.666, 0.412, 7.696], [9.256, 0.599, 10.86], [1.766, 6.825, 7.832], [1.057, 10.347, 9.326], [6.324, 6.992, 7.771], [8.102, 4.584, 10.092], [3.169, 4.232, 10.987], [6.371, 1.542, 8.566], [6.106, 6.777, 6.166], [0.408, 9.023, 12.566], [8.414, 3.063, 7.844], [5.112, 5.533, 5.762], [1.967, 9.628, 10.494], [1.471, 6.856, 6.223], [6.279, 8.899, 9.92], [10.058, 10.083, 9.901], [4.819, 0.511, 5.422], [6.81, 4.254, 12.165], [8.879, 8.308, 7.103], [4.399, 3.193, 10.602], [3.632, 4.993, 7.809], [3.628, 3.132, 5.776], [1.872, 6.056, 14.19], [10.321, 1.786, 11.338], [10.048, 9.077, 13.908], [6.704, 7.221, 14.046], [1.202, 9.896, 6.168], [1.726, 8.403, 5.689], [7.153, 5.408, 11.05], [1.096, 9.805, 7.773], [4.09, 7.516, 8.852], [7.354, 10.024, 5.69], [7.976, 6.542, 11.961], [1.774, 3.43, 11.029], [0.656, 2.682, 10.169], [10.402, 6.494, 5.956], [4.463, 9.368, 23.773], [9.72, 9.364, 23.786], [5.61, 0.616, 24.207], [3.405, 9.47, 20.132], [2.084, 3.9, 20.145], [0.683, 2.364, 22.389], [4.169, 1.899, 14.935], [5.935, 5.867, 22.388], [5.606, 4.118, 24.203], [4.576, 2.117, 18.491], [4.459, 5.865, 23.773], [8.466, 2.364, 22.202], [5.941, 0.595, 18.889], [1.801, 0.616, 22.671], [10.158, 5.687, 18.879], [0.726, 7.44, 18.868], [4.629, 9.436, 18.538], [8.511, 5.959, 20.045], [0.686, 9.365, 22.39], [8.461, 5.867, 22.202], [9.698, 0.478, 19.814], [10.048, 3.168, 19.133], [4.68, 4.049, 20.247], [1.796, 7.614, 22.667], [6.058, 4.111, 18.64], [3.487, 2.239, 20.126], [7.221, 7.546, 20.546], [3.17, 0.62, 24.146], [8.43, 0.917, 15.417], [0.363, 7.61, 24.201], [3.587, 5.801, 20.018], [5.605, 7.616, 24.204], [7.256, 2.247, 18.609], [4.694, 0.572, 20.521], [8.424, 0.616, 24.164], [5.942, 7.645, 18.826], [4.46, 2.365, 23.775], [2.169, 0.629, 20.451], [3.208, 5.862, 22.184], [1.264, 9.178, 17.654], [1.797, 4.114, 22.668], [3.214, 9.376, 22.186], [6.401, 0.328, 16.615], [5.941, 9.368, 22.394], [8.654, 2.18, 20.047], [7.572, 4.134, 20.491], [3.166, 4.117, 24.142], [9.718, 2.361, 23.785], [0.681, 5.862, 22.385], [9.754, 7.766, 20.183], [8.42, 7.616, 24.159], [7.051, 4.116, 22.684], [0.362, 4.112, 24.203], [7.223, 9.384, 18.718], [3.213, 2.363, 22.185], [7.246, 0.597, 20.611], [3.166, 7.618, 24.136], [7.283, 5.902, 18.529], [8.592, 9.446, 20.135], [9.367, 10.535, 13.934], [9.715, 5.862, 23.784], [9.704, 10.511, 16.734], [8.42, 4.115, 24.158], [8.47, 9.373, 22.203], [0.968, 4.225, 18.402], [0.367, 0.613, 24.206], [4.524, 7.622, 20.325], [7.055, 0.617, 22.688], [7.609, 2.688, 14.088], [5.94, 2.366, 22.395], [7.05, 7.617, 22.685], [4.844, 5.892, 18.481], [4.229, 7.149, 13.74], [1.904, 4.959, 15.306], [0.99, 5.339, 16.429], [2.148, 6.002, 18.637], [0.37, 8.841, 15.3], [6.131, 8.132, 16.765], [9.892, 2.328, 15.511], [9.182, 7.575, 13.844], [4.684, 3.418, 15.536], [1.956, 7.89, 20.437], [3.126, 0.981, 13.905], [5.812, 3.748, 16.782], [8.012, 6.683, 13.506], [0.918, 2.392, 15.522], [3.331, 4.628, 15.667], [5.664, 4.329, 14.278], [8.109, 5.215, 14.069], [1.43, 2.7, 16.924], [8.138, 10.096, 11.547], [6.997, 3.999, 13.711], [1.274, 3.674, 14.595], [1.54, 1.223, 14.787], [10.482, 9.184, 16.802], [6.368, 9.401, 16.007], [9.674, 8.048, 17.401], [7.687, 9.432, 15.227]]}, "run_times": ["melt and quench of 2 cells with the learned potential PET-MAD, 64 runs (170 atoms): 2,314 to 6,516 s each on 4 vCPUs (AMD EPYC, Intel Xeon).", "r²SCAN relaxation, 128 runs (170 atoms): 113 to 1,440 s each on 16 vCPUs (AMD EPYC, Intel Xeon).", "HSE06 single point, 3 runs (170 atoms): 576 to 967 s each on 16 vCPUs (AMD EPYC, Intel Xeon)."]}